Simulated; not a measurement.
{"formula": "SrCoTaO5", "space_group": "C2/c", "property": "refractive index and optical absorption", "method": {"name": "r²SCAN+U by independent particles, moved to HSE06's gap, without excitons, local fields, phonons or spin–orbit coupling", "program": "dft", "known_error": "We have no test on magnets, and in our tests on 54 other crystals with direct gaps over 1.2 eV, it missed the refractive index measured below the gap by 3% on average."}, "notes": ["In a magnet one shift for all transitions is crude, and those within an ion's own shell, which colour many such crystals, are missing.", "The onsets share the error of HSE06's gap. In our tests on 44 magnetic insulators of 3d metals, HSE06 missed the measured gap, mostly an edge of absorption, by 0.7 eV on average, and was usually too wide.", "The remaining notes are on the crystal's structure and ground state.", "In our tests on oxides, the gap in r²SCAN with a U missed measured ones by 0.5 eV on average, and was about as often too wide as too narrow.", "r²SCAN+U can choose the wrong magnetic order, or give one to a crystal that really has none."], "values": {"refractive_index_at_long_wavelengths": 2.07, "electronic_permittivity": 4.28, "refractive_index_at_589_nm": 2.16, "refractive_index_at_589_nm_by_polarisation": {"at 24° from c": 2.08, "at 46° from a": 2.19, "along b": 2.19}, "birefringence_at_long_wavelengths": 0.09, "birefringence_at_589_nm": 0.111, "abbe_number": 14, "onset_of_direct_absorption_at_1_per_μm_eV": 2.98, "onset_above_band_gap_eV": 0.08, "onset_of_direct_absorption_at_10_per_μm_eV": 3.61, "direct_absorption_at_589_nm_per_μm": 0, "efficiency_of_an_ideal_solar_cell_0.5_μm_thick_by_direct_absorption_percent": 4.1}, "structure": {"cell": {"a": 6.72, "b": 9.374, "c": 7.455, "beta": 112.1}, "sites": [["Sr", "4e", 0, 0.3294, 0.25], ["Co", "4e", 0, 0.6808, 0.25], ["Ta", "4a", 0, 0, 0], ["O", "4e", 0, 0.0636, 0.25], ["O", "8f", 0.09, 0.1974, 0.5977], ["O", "8f", 0.1918, 0.4459, 0.9189]], "relaxed_in": "r²SCAN+U (U = 2.3 eV on Co)", "starting_structure": "a calculated one from the Alexandria database"}, "ground_state": {"method": "r²SCAN+U", "program": "dft", "energy_above_hull_meV_per_atom": 70, "magnetic_order": "antiferromagnetic"}, "notes_on_the_results": {"notes": ["Every transition is moved up by 1.34 eV, which makes the least direct gap 2.98 eV, as in HSE06. The band gap in HSE06 is 2.90 eV, and without phonons nothing is absorbed between the two.", "The transition across r²SCAN+U's least direct gap is weak: its Kane energy 2|p|²/m is 0.02 eV, as a mean over polarisations. No transition at that point up to 3.0 eV higher has a mean Kane energy of 1 eV.", "Some polarisation reaches 1 per μm at 2.98 eV, and at 3.40 eV all of them do, a spread of 0.42 eV. The first polarisation lies at 39° from a and the last at 10° from c, 82° apart. In between, the strongest absorption falls back to 0.91 per μm, at 3.33 eV.", "Up to 10 eV, the mean ε₂, smoothed by 0.1 eV, has peaks of 3.0 at 4.6 eV, 3.0 at 5.4 eV and 5.0 at 7.3 eV.", "Sunlight (AM1.5G) offers 2.5 mA/cm² above the band gap of 2.90 eV, of which a film 500 nm thick on a mirror, with no reflection at its front, absorbs 1.7 by direct transitions. With only the radiative loss of a perfect absorber with that gap, a film's efficiency would be 4.1%."]}, "run_times": {"this_property": ["HSE06 single point with band energies (32 atoms, 20 k-points, bands at 9 k-points, spin-polarised): 2.0 min on 16 vCPUs (AMD EPYC).", "r²SCAN+U single point with independent-particle optics (32 atoms, 96 k-points, 48-point k-mesh for the optics, 294 bands, k·p interpolation between the k-points, spin-polarised): 3.2 min on 16 vCPUs (AMD EPYC).", "r²SCAN+U single point with independent-particle optics (32 atoms, 96 k-points, 1 k-point for the optics, 105 empty bands, spin-polarised): 82 s on 16 vCPUs (AMD EPYC).", "Together these used 1.8 vCPU-hours."]}}